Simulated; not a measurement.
{"formula": "YRh2", "space_group": "Fd-3m", "property": "relaxed structure and ground state", "method": {"name": "HSEsol", "program": "dft", "in_general": "The crystal is relaxed with density functional theory in a plane-wave PAW code, using HSEsol, a hybrid of PBEsol with a quarter of exact exchange at short range, with spin. DFT starts from a learned potential's guess (PET-MAD or PET-OMat) where that lies near the starting structure, and from the starting structure too where the guess goes far. A few collinear magnetic orders are tried wherever a moment survives, and the relaxation keeps the starting symmetry unless such an order lowers it. All this is at 0 K, for perfectly ordered crystals, without zero-point energy, spin–orbit coupling, a Hubbard U or long-range dispersion forces. Here r²SCAN relaxes each crystal first and searches its magnetic orders. HSEsol then relaxes it again on a coarser k-mesh, and its energy is corrected to the usual mesh by the change that r²SCAN shows between the two. In HSE06, where we tested it, that leaves an error of about 2 meV per atom in an insulator, and up to 20 in a metal. Where both functionals give a crystal no moments and a gap of over 0.15 eV, and r²SCAN shows that the coarser mesh displaces its structure, that is corrected in the same way.", "caveats": ["HSEsol keeps HSE06's screening length, which HSE06's authors chose partly by its agreement with 13 solids' measured band gaps."]}, "notes": ["HSEsol began from r²SCAN's result, and ran on a coarser k-mesh. Its energy is corrected to the usual mesh by the change that r²SCAN shows between the two, which in a metal leaves it uncertain by 5 to 20 meV per atom."], "values": {"volume_Å3_per_atom": 16.92, "density_g_per_cm3": 9.64, "formation_energy_eV_per_atom": -0.861, "band_gap_eV": 0.0, "magnetic_order": "none"}, "structure": {"origin_choice": 2, "cell": {"a": 7.405}, "sites": [["Y", "8a", 0.125, 0.125, 0.125], ["Rh", "16d", 0.5, 0.5, 0.5]], "relaxed_in": "HSEsol", "starting_structure": "a measured one from the Crystallography Open Database", "before_relaxation": {"space_group": "Fd-3m", "origin_choice": 2, "cell": {"a": 7.488}, "sites": [["Y", "8a", 0.125, 0.125, 0.125], ["Rh", "16d", 0.5, 0.5, 0.5]]}}, "measured": ["Measured at an unlisted temperature: a = 7.488 Å (Transactions of the American Society for Metals 53, 479, 1961; COD 1537870). The relaxed volume is 3.3% smaller."], "notes_on_the_results": {"notes": ["Relaxed YRh₂: space group Fd-3m, 6 atoms in the primitive cell, 16.92 Å³ per atom, 9.64 g/cm³", "Neighbours: Y has 12 Rh at 3.07 Å and 4 Y at 3.21 Å. Rh has 6 Rh at 2.62 Å and 6 Y at 3.07 Å [icosahedron].", "Formation energy: −0.861 eV per atom, from hcp Y (space group P6_3/mmc, ferromagnetic in the lowest state that our search found in HSEsol, unlike the real metal) and fcc Rh (space group Fm-3m).", "Magnetism: no moments. No lower state with moments came from a search in r²SCAN, or from a start with high spins in HSEsol.", "r²SCAN had relaxed the crystal to 17.57 Å³ per atom.", "Band gap (HSEsol): none, so it is a metal."]}, "run_times": {"this_calculation": ["r²SCAN single point, 7 runs (6 atoms): from 6 s (5×5×5 k-mesh) to 19 s (5×5×5 k-mesh, spin-polarised) on 4 vCPUs (Intel Xeon), summing to 96 s.", "r²SCAN relaxation (6 atoms, 7×7×7 k-mesh, 5 steps): 23 s on 4 vCPUs (Intel Xeon).", "HSEsol single point, 3 runs (6 atoms, 5×5×5 k-mesh): from 9 s to 18 s (spin-polarised) on 16 vCPUs (AMD EPYC), summing to 44 s.", "HSEsol relaxation (6 atoms, 5×5×5 k-mesh, 5 steps): 89 s on 16 vCPUs (Intel Xeon).", "Together these used 43 vCPU-minutes."]}}